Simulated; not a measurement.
{"material": "amorphous Si₉₀B₁₀ oxynitride with 57% N", "nominal_atomic_percent": {"B": 3.97, "N": 34.36, "O": 25.92, "Si": 35.75}, "how_its_cells_were_made": "The learned potential PET-MAD-S 1.6 cooled 6 melts of about 99 atoms (starting temperature 4000 to 4300 K) at 110 to 120 K/ps, with its pressure corrected to DFT's, to 45% of their starting temperature, and then to 300 K in a few ps. VASP, in r²SCAN+rVV10 without spin, then relaxed each glass's atoms and volume at 0 K. Springs kept the hot anions from pairing. So fast a quench leaves more disorder than a real glass has, and the composition may really crystallise or unmix.", "caution": "Some of these results are doubtful; see the notes after them.", "cells": 6, "density": {"method": "The volume that VASP's r²SCAN+rVV10 gave after the learned potential's quench.", "known_error": "It was 4% from the measured density (root mean square) in 45 oxide glasses and dense films.", "g_per_cm3": 2.79}, "thermal_conductivity": {"method": "Calculated by the harmonic theory of Allen and Feldman, in r²SCAN+rVV10 without spin, by our plane-wave PAW DFT code. That relaxed each cell's atoms again at its volume, to 0.003 eV/Å, and found its force constants by perturbation theory, at 500 eV and Γ. They were interpolated to 4×4×4 wavevectors, with the long-ranged forces of the Born charges. A mode's diffusivity sums its couplings to the others by the heat flux, and we gave that sum's delta function a Gaussian's standard deviation of 1.8 to 1.9 meV, which is four spacings of the lower half of the modes. The modes have Bose–Einstein statistics, and the structure is frozen at every temperature. Anharmonicity, the long free paths of sound waves, any electrons' heat and a film's interfaces are left out.", "known_error": "It usually reads low, and it failed its check on films. For about 55 bulk oxide glasses at room temperature, it gave a median 0.8 of the measured value, and 0.65 to 1.1 for eight in ten. About a quarter of those were measured as diffusivities, which we multiplied by our own heat capacities. For 19 oxide and nitride films the median was 0.8 too, but that range was 0.5 to 1.6, and it predicted the changes between one laboratory's films no better than assuming none. In–Zn and In–Ga–Zn oxides read 0.45 to 0.75, and no oxide of Hf or Zr could be checked. Other temperatures are nearly unchecked, and the cold values can be much lower still, as Si₃N₄'s was at 100 K.", "numerical_tests": "In tests on three to fourteen oxide cells each, other k-points, a higher cutoff or HSE06 moved the value at 300 K by under 2%. Twice the atoms moved Al₂O₃'s by 2%, and SiO₂'s by −1 ± 8%. VASP's force constants, with our own sum, agreed within 3% in two cells.", "cautions": ["Some of these results are doubtful; see the notes after them."], "at_300_k_w_per_m_k": 1.2, "its_standard_error_over_the_cells": 0.03, "by_cell_at_300_k_w_per_m_k": {"1": 1.24, "2": 1.29, "3": 1.24, "4": 1.17, "5": 1.19, "6": 1.09}, "thermal_diffusivity_at_300_k_mm2_per_s": 0.608, "by_temperature_w_per_m_k": {"100 K": 0.462, "150 K": 0.729, "200 K": 0.933, "250 K": 1.09, "300 K": 1.2, "400 K": 1.36, "500 K": 1.46, "600 K": 1.53}, "notes_on_the_results": {"cautions": ["In cells 1, 2, 3, 5 and 6, halving or doubling the Gaussian changes the value at 100 K by 11 to 14%."]}}, "minimum_thermal_conductivity": {"method": "Cahill and Pohl's formula, for comparison, with the speeds of sound from Voigt's averages of VASP's r²SCAN+rVV10 elastic constants. For those a learned potential proposed how the ions follow a strain.", "known_error": "For about 75 oxides and nitrides, the value at 300 K was a median 1.0 times the measured one, and 0.7 to 1.6 for eight in ten. Such cells' Young's moduli average about a fifth under the measured ones, so the speeds are probably a tenth low.", "longitudinal_and_transverse_speeds_km_per_s": [8.79, 5.06], "at_300_k_w_per_m_k": 1.5, "at_high_temperature_w_per_m_k": 2.1}, "thermodynamics": {"method": "Our harmonic sums over the same r²SCAN+rVV10 modes of our DFT code, at constant volume.", "known_error": "They weren't checked against measurements. They leave out anharmonicity, expansion, the glass transition and the configurational entropy.", "heat_capacity_j_per_g_k": {"100 K": 0.19, "150 K": 0.343, "200 K": 0.482, "250 K": 0.605, "300 K": 0.71, "400 K": 0.871, "500 K": 0.98, "600 K": 1.05}, "vibrational_entropy_at_300_k_j_per_k_and_mole_of_atoms": 10.8, "zero_point_energy_mev_per_atom": 112.0}, "vibrations": {"method": "Our sums over the same harmonic r²SCAN+rVV10 modes and Allen–Feldman diffusivities of our DFT code, with the cells pooled. A participation ratio is 1 where all atoms share a mode's energy equally.", "known_error": "They weren't checked against measurements. In four cells of various glasses, VASP's wavenumbers agreed within about 5 cm⁻¹ (root mean square). So small a cell describes the lowest band poorly, and overstates a localised mode's participation ratio.", "columns": ["per cent of the modes", "their mean diffusivity in mm²/s", "per cent of the conductivity at 300 K", "their mean participation ratio at Γ", "per cent of the infrared intensity at Γ, by the Born charges of every cell"], "by_wavenumber_per_cm": {"0 to 100": [1.6, 1.746, 8.3, 0.31, 0.0], "100 to 200": [8.5, 0.883, 21.4, 0.46, 0.3], "200 to 300": [11.5, 0.743, 22.5, 0.48, 1.1], "300 to 400": [12.9, 0.645, 19.6, 0.49, 2.9], "400 to 500": [11.7, 0.504, 12.1, 0.46, 6.3], "500 to 600": [7.5, 0.424, 5.5, 0.43, 4.3], "600 to 700": [7.7, 0.38, 4.1, 0.35, 5.2], "700 to 800": [8.6, 0.26, 2.5, 0.31, 10.9], "800 to 900": [7.3, 0.204, 1.3, 0.24, 20.3], "900 to 1000": [7.8, 0.216, 1.1, 0.2, 20.5], "1000 to 1100": [7.0, 0.248, 0.9, 0.2, 14.1], "1100 to 1200": [4.7, 0.244, 0.4, 0.14, 6.2], "1200 to 1300": [1.7, 0.117, 0.1, 0.05, 3.2], "1300 to 1400": [1.0, 0.123, 0.0, 0.04, 2.8], "1400 to 1500": [0.3, 0.03, 0.0, 0.02, 1.2], "1500 to 1600": [0.1, 0.037, 0.0, null, 0.0], "1800 to 1900": [0.1, 0.023, 0.0, 0.02, 0.6], "1900 to 2000": [0.1, 0.011, 0.0, 0.02, 0.2]}}, "dielectric_response": {"method": "Perturbation theory in r²SCAN+rVV10 by our DFT code, on a shifted 2×2×2 mesh, with the ions' part from the harmonic modes at Γ. One soft mode can dominate that part in a cell, so these are medians over every cell.", "known_error": "These weren't themselves checked against measurements. In 356 oxide cells both constants were a median 2% above those of a method in VASP, whose static constant erred by about 25% against measured oxides. That one was 1.6 to 1.8 times too high for five of nine films with much La or Zr, and only 0.4 to 0.6 of the four highest measured constants, those of Nb₂O₅, SrTa₂O₆, LaLuO₃ and a bismuth borate.", "electronic_dielectric_constant": 3.29, "static_dielectric_constant": 6.54, "mean_born_charges_e": {"B": 2.02, "N": -2.22, "O": -1.87, "Si": 3.28}}, "notes_on_the_results": {"caution": ["In these cells, as last relaxed in r²SCAN+rVV10 by our DFT code, boron has only two neighbours within 2 Å at 3 of 24 sites. The learned potential's fast quench often leaves such atoms, which a real glass needn't have. In r²SCAN+rVV10, cells with them typically have a harmonic mode at 1,800 to 2,100 cm⁻¹, which cells without them lack."]}, "run_times": ["r²SCAN+rVV10 relaxation, perturbation theory with a field and Allen–Feldman sums in our DFT code, 6 runs (98 to 101 atoms): 304 to 402 s each on 16 vCPUs (AMD EPYC, Intel Xeon)."]}